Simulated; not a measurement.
{"formula": "C14H14ClN", "space_group": "P-1", "property": "orbital make-up of the electronic states", "method": {"name": "r²SCAN+rVV10, with Löwdin's projections of the states", "program": "our DFT code", "known_error": "In our tests on 61 crystals, our DFT code and VASP agreed within 0.05 eV on a centre and 1 point on a share nine times in ten, but another choice of orbitals often changes a share by 10 to 60% of itself, and typically moves a centre by 0.1 eV, or by 0.3 for an early metal's d and 0.7 for a metal's p."}, "notes": ["Our DFT code projects the states on free atoms' orbitals, made orthogonal by Löwdin's method, and our own script averages over energy, so counts and shares are approximate.", "A shell's centre is the mean energy of the middle 80% of its filled states, over all its element's atoms, and its marks are the means around their 10% and 90% points. Its count includes its share of the bonds, so a formally empty shell has one too.", "What a shell has below the lowest energy that is counted, as in the 2s bands of N, O and F, is left out, so its count can be short.", "Energies are from the valence-band top, and states are counted down to −12 eV. A shell may have gaps between its marks, so its centre is a mean and needn't be a level. Weight in a distant band can pull a mark far out, and the centre too.", "The shares of the highest filled and the lowest empty state are means over any states that are degenerate with them. Those within 0.3 eV can differ, since a flatter band nearby can outweigh that state.", "The rest of the states lies in shells that aren't named, such as most elements' outer s, or in no orbital, as between the atoms.", "The remaining notes are on the crystal's structure and ground state.", "In a crystal of molecules, the gap in r²SCAN+rVV10 was typically 35 to 45% narrower than by G₀W₀ in our tests."], "structure": {"cell": {"a": 7.926, "b": 8.458, "c": 8.857, "alpha": 93.09, "beta": 94.78, "gamma": 113.97}, "sites": [["C", "2i", -0.0105, 0.1654, 0.1551], ["C", "2i", 0.0304, 0.1572, 0.3073], ["C", "2i", 0.1332, 0.2346, 0.0622], ["C", "2i", 0.2087, 0.7979, 0.3549], ["C", "2i", 0.2168, 0.2173, 0.3728], ["C", "2i", 0.2296, 0.6406, 0.4195], ["C", "2i", 0.2761, 0.8346, 0.1991], ["C", "2i", 0.316, 0.2914, 0.1222], ["C", "2i", 0.3622, 0.2828, 0.278], ["C", "2i", 0.4196, 0.681, 0.4974], ["C", "2i", 0.4226, 0.2589, 0.5861], ["C", "2i", 0.4469, 0.2477, 0.7546], ["C", "2i", 0.4548, 0.6674, 0.6501], ["C", "2i", 0.4842, 0.8892, 0.1968], ["H", "2i", 0.0772, 0.8972, 0.6188], ["H", "2i", 0.0618, 0.7747, 0.3477], ["H", "2i", 0.1539, 0.8808, 0.894], ["H", "2i", 0.0992, 0.2414, 0.9423], ["H", "2i", 0.1295, 0.59, 0.5008], ["H", "2i", 0.193, 0.5367, 0.327], ["H", "2i", 0.2013, 0.7174, 0.1195], ["H", "2i", 0.2386, 0.9364, 0.1561], ["H", "2i", 0.2831, 0.9135, 0.4356], ["H", "2i", 0.3109, 0.2187, 0.7925], ["H", "2i", 0.4263, 0.3426, 0.0504], ["H", "2i", 0.4379, -0.0117, 0.7314], ["H", "2i", 0.4562, 0.6251, 0.1891], ["H", "2i", 0.482, 0.0853, 0.9193], ["N", "2i", 0.25, 0.2102, 0.5243], ["Cl", "2i", 0.2737, 0.5907, 0.7631]], "relaxed_in": "r²SCAN+rVV10", "starting_structure": "a measured one from the Crystallography Open Database"}, "values": {"filled_shells": {"C 2p": {"electrons_per_atom": 2.8, "centre_eV": -4.5, "lower_mark_eV": -8.8, "upper_mark_eV": -1.1}, "H 1s": {"electrons_per_atom": 0.7, "centre_eV": -4.79, "lower_mark_eV": -9.3, "upper_mark_eV": -2.1}, "N 2p": {"electrons_per_atom": 3.6, "centre_eV": -3.02, "lower_mark_eV": -8.8, "upper_mark_eV": -0.3}, "Cl 3p": {"electrons_per_atom": 5.1, "centre_eV": -3.16, "lower_mark_eV": -6.4, "upper_mark_eV": -1.4}}, "shares_within_0.3_eV_of_the_valence_band_top_percent": {"C 2p": 74, "N 2p": 16, "Cl 3p": 6, "H 1s": 2, "the rest": 2}, "shares_within_0.3_eV_of_the_conduction_band_bottom_percent": {"C 2p": 77, "N 2p": 16, "H 1s": 2, "Cl 3p": 2, "the rest": 4}, "shares_of_the_highest_filled_state_percent": {"C 2p": 77, "N 2p": 15, "Cl 3p": 6, "H 1s": 1, "the rest": 1}, "shares_of_the_lowest_empty_state_percent": {"C 2p": 75, "N 2p": 16, "H 1s": 3, "Cl 3p": 2, "the rest": 5}}, "ground_state": {"method": "r²SCAN+rVV10", "program": "our DFT code", "energy_above_hull_meV_per_atom": 176, "magnetic_order": "none"}, "notes_on_the_results": {"notes": ["The remaining notes are on the crystal's structure and ground state.", "Its volume ends 9% smaller than in the measured structure from which it began. The calculation leaves out thermal and zero-point expansion."]}, "run_times": {"this_property": ["Our DFT code, r²SCAN+rVV10 single point with density of states (60 atoms, 48 k-points, 448-point k-mesh for the density of states): 3.3 min on 16 vCPUs (AMD EPYC)."]}}